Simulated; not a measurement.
{"formula": "K3La2PaSe6", "space_group": "C2/m", "property": "band gap", "method": {"name": "HSE06, without phonons or spin–orbit coupling", "program": "dft", "known_error": "In our tests HSE06 left no gap in two magnets that are measured to have one of about 1 eV or more."}, "notes": ["The calculation keeps the crystal's symmetry, so it could miss a gap that needs orbitals or charges to order, or atoms to pair.", "The remaining notes are on the crystal's structure and ground state.", "Few compounds of Pa have been made, so a missing competing phase is likelier than usual.", "A partly filled 5f shell has several states in r²SCAN, and a calculation can end in one that is up to 0.1 eV per atom above the lowest, with another gap and another ranking of the magnetic orders.", "r²SCAN puts the filled 5f levels of protactinium too high and the empty ones too low, which can close a gap.", "r²SCAN+rVV10 can give a metal moments that are too large, or that the real one lacks, and can choose the wrong order."], "caution": "The crystal's structure or ground state is in some doubt; see the notes after the results.", "values": {"band_gap_eV": 0.0}, "structure": {"cell": {"a": 7.535, "b": 13.066, "c": 7.967, "beta": 108.4}, "sites": [["K", "2a", 0, 0, 0], ["K", "4g", 0, 0.3308, 0], ["La", "4h", 0, 0.165, 0.5], ["Pa", "2d", 0, 0.5, 0.5], ["Se", "4i", 0.2501, 0, 0.7176], ["Se", "8j", 0.2331, 0.3376, 0.7158]], "relaxed_in": "r²SCAN+rVV10", "starting_structure": "a calculated one from the Alexandria database"}, "ground_state": {"method": "r²SCAN+rVV10", "program": "dft", "energy_above_hull_meV_per_atom": 26, "band_gap_eV": 0.0, "band_gap_with_spin_orbit_eV": 0.0, "magnetic_order": "antiferromagnetic"}, "notes_on_the_results": {"notes": ["The remaining notes are on the crystal's structure and ground state.", "The ground state's moments on protactinium are the spins alone, without the orbital moments that spin–orbit coupling brings. The real moments on protactinium, and their order, may be quite different, or they may vanish."]}, "run_times": {"this_property": ["HSE06 single point with band energies, 2 runs (24 atoms, 12 k-points, bands at 9 k-points, spin-polarised): 21 to 24 min each on 32 vCPUs (Intel Xeon).", "PBEsol+U single point, 3 runs (24 atoms, 4 k-points, spin-polarised): 44 s to 13 min each on 4 vCPUs (Intel Xeon), summing to 15 min.", "PBEsol+U search for the lowest filling of the orbitals (24 atoms, 4 k-points, spin-polarised, light settings): 5.5 min on 4 vCPUs (Intel Xeon).", "Together these used 26 vCPU-hours."]}}